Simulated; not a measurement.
{"formula": "C8H15B9O2Ru", "space_group": "P2_1", "property": "band gap", "method": {"name": "HSE06, without phonons or spin–orbit coupling, but for the values that name the coupling", "program": "dft", "known_error": "In our tests on crystals of molecules or rare-gas atoms, HSE06's gap was 2 to 4.6 eV narrower than our G₀W₀'s and 3.8 narrower than one measured band gap, though 0.3 above one edge of absorption."}, "notes": ["If this gap lies between the filled and the empty d levels of Ru, excitations within that shell can absorb light far below it."], "values": {"band_gap_eV": 4.24, "gap_type": "direct", "valence_top_at": "Γ", "conduction_bottom_at": "Γ", "least_direct_gap_eV": 4.24, "band_gap_with_spin_orbit_eV": 4.23}, "structure": {"cell": {"a": 7.035, "b": 10.89, "c": 8.454, "beta": 95.47}, "sites": [["Ru", "2a", 0.2352, -0.0017, 0.4551], ["H", "2a", 0.0325, 0.6846, 0.8602], ["H", "2a", 0.0332, 0.6964, 0.5186], ["H", "2a", 0.0751, 0.3394, 0.6754], ["H", "2a", 0.0817, 0.3902, 1.0024], ["H", "2a", 0.1537, 0.6663, 0.1386], ["H", "2a", 0.1682, 0.581, 0.7557], ["H", "2a", 0.193, 0.096, 0.9522], ["H", "2a", 0.31, 0.256, 0.5095], ["H", "2a", 0.3107, 0.8225, 0.8828], ["H", "2a", 0.3182, 0.2477, 0.1675], ["H", "2a", 0.3497, 0.7306, 0.4461], ["H", "2a", 0.3721, 0.4656, 0.6177], ["H", "2a", 0.4075, 0.5119, 0.9507], ["H", "2a", 0.4258, 0.2425, 0.8286], ["H", "2a", 0.5163, 0.2029, 0.2994], ["B", "2a", 0.0672, 0.8944, 0.0758], ["B", "2a", 0.0767, 0.8661, 0.2838], ["B", "2a", 0.2026, 0.7696, 0.1632], ["B", "2a", 0.2287, 0.0136, 0.0416], ["B", "2a", 0.2953, 0.8599, 0.013], ["B", "2a", 0.3152, 0.8126, 0.3542], ["B", "2a", 0.4478, 0.8137, 0.1825], ["B", "2a", 0.4629, 0.9654, 0.1065], ["B", "2a", 0.4774, 0.9382, 0.3149], ["C", "2a", 0.0248, 0.6165, 0.7647], ["C", "2a", 0.0561, 0.9634, 0.6012], ["C", "2a", 0.0601, 0.1691, 0.3929], ["C", "2a", 0.1064, 0.0096, 0.2066], ["C", "2a", 0.2511, 0.2028, 0.4083], ["C", "2a", 0.3371, 0.0508, 0.2246], ["C", "2a", 0.3651, 0.186, 0.266], ["C", "2a", 0.4258, 0.0061, 0.6282], ["O", "2a", 0.0546, 0.4419, 0.312], ["O", "2a", 0.4529, 0.5006, 0.2721]], "relaxed_in": "r²SCAN+rVV10", "starting_structure": "a measured one from the Crystallography Open Database"}, "ground_state": {"method": "r²SCAN+rVV10", "program": "dft", "energy_above_hull_meV_per_atom": 295, "band_gap_eV": 3.29, "magnetic_order": "none"}, "notes_on_the_results": {"notes": ["The gap with spin–orbit coupling is HSE06's, less the 0.01 eV that the coupling takes from the gap in r²SCAN on this structure.", "The remaining notes are on the crystal's structure and ground state.", "Its volume ends 6% smaller than in the measured structure from which it began. The calculation leaves out thermal and zero-point expansion."]}, "run_times": {"this_property": ["HSE06 single point with band energies (70 atoms, 12 k-points, bands at 7 k-points): 57 s on 16 vCPUs (Intel Xeon).", "r²SCAN single point, 2 runs (70 atoms): 21 s (20 k-points) and 40 s (72 k-points) on 16 vCPUs (Intel Xeon).", "r²SCAN single point with band energies, 2 runs (70 atoms, 20 k-points): 29 s (bands at 16 k-points) and 48 s (bands at 69 k-points) on 16 vCPUs (Intel Xeon).", "r²SCAN+SOC single point with band energies (70 atoms, 20 k-points, with a search for the band edges over many further k-points): 3.0 min on 16 vCPUs (Intel Xeon).", "Together these used 1.7 vCPU-hours.", "Of these, the runs added for a study of the band edges with spin–orbit coupling (methods run: r²SCAN, r²SCAN+SOC) used 85 vCPU-minutes.", "A calculation may also rest on runs that weren't added for it."]}}